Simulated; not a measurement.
{"formula": "Ba3VO6", "space_group": "Cmc2_1", "property": "band gap and magnetic moments under pressure", "method": {"name": "r²SCAN, from cells of slightly less and more volume with the shape and atoms relaxed, at 0 K", "program": "dft", "known_error": "In our tests of r²SCAN on nine mostly stiff crystals without moments, the gap's dE/d ln V was on average 1.0 eV from the measured one and its dE/dP 7 meV per GPa, though a soft crystal's error per GPa can be many times that, and those tests say nothing of a magnet's slopes."}, "notes": ["The remaining notes are on the crystal's structure and ground state.", "Where the moments lie on non-metals, the gap in r²SCAN can be far narrower than a hybrid functional's.", "r²SCAN can choose the wrong magnetic order, or give one to a crystal that really has none."], "caution": "Some of these results are doubtful; see the notes after them.", "values": {"gap_slope_with_pressure_meV_per_GPa": -8.8, "gap_slope_with_log_volume_eV": 0.43, "least_direct_gap_slope_with_log_volume_eV": 0.45, "log_moment_slope_with_log_volume": 0.1, "hydrostatic_bulk_modulus_GPa": 49.4}, "structure": {"cell": {"a": 10.477, "b": 13.16, "c": 5.738}, "sites": [["Ba", "4a", 0, 0.107, 0], ["Ba", "8b", 0.1944, 0.3898, 0.0291], ["V", "4a", 0, 0.3044, 0.5707], ["O", "4a", 0, 0.295, 0.2711], ["O", "4a", 0, 0.4274, 0.6685], ["O", "8b", 0.1314, 0.2468, 0.6913], ["O", "8b", 0.1617, 0.0075, 0.267]], "relaxed_in": "r²SCAN", "starting_structure": "a calculated one from the Alexandria database"}, "ground_state": {"method": "r²SCAN", "program": "dft", "energy_above_hull_meV_per_atom": 99, "band_gap_eV": 0.59, "magnetic_order": "ferromagnetic", "kind_of_order_is_decided_in_this_method": false}, "notes_on_the_results": {"notes": ["With 2% less and more volume (steps of 0.02 in ln V), and the shape and atoms relaxed, in the same magnetic order, the pressure changes by +1.06 and −0.92 GPa, which is a bulk modulus of 49.4 GPa. Each 1% of volume changes a by 0.34%, b by 0.55% and c by 0.11%.", "The r²SCAN gap changes by −10 meV when squeezed and by +8 meV when stretched, so dE/d ln V is 0.43 eV and dE/dP is −8.8 meV per GPa.", "The least direct gap changes by −10 meV when squeezed and by +9 meV when stretched, so its dE/d ln V is 0.45 eV and its dE/dP is −9.2 meV per GPa.", "The integral of the spin density's size, which is 0.12 μB per atom, changes by −0.19% when squeezed and by +0.20% when stretched, so d ln m/d ln V is 0.10. The net moment doesn't change.", "A slope of under 1 eV in the volume is within the method's error, so even its sign is unsure.", "The remaining notes are on the crystal's structure and ground state.", "The magnetic order is undecided, since the lowest states are too close to rank with confidence.", "A distortion to a lower symmetry strains the crystal by up to 0.4% and shifts atoms by up to 0.10 Å, which is averaged out in the structure that is given."]}, "run_times": {"this_property": ["r²SCAN relaxation in a fixed cell, 9 runs (40 atoms, 64 k-points, spin-polarised): from 4.4 min (3 steps) to 9.9 min (6 steps) on 16 vCPUs (AMD EPYC), summing to 62 min.", "r²SCAN single point, 3 runs (20 atoms, spin-polarised): from 53 s to 62 s (both of those: 120 k-points) on 16 vCPUs (AMD EPYC), summing to 2.9 min.", "r²SCAN single point with band energies, 3 runs (20 atoms, spin-polarised): from 62 s (120 k-points, bands at 55 k-points) to 82 s (105 k-points, bands at 54 k-points) on 16 vCPUs (AMD EPYC), summing to 3.7 min.", "Together these used 18 vCPU-hours."]}}